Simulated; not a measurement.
{"material": "amorphous Si₄O₅N₂", "defect": "Ni in place of Si", "method": "These results are calculated by density functional theory, in the hybrid HSE06 unless a key names another functional. The film is modelled by 6 periodic cells, with no surface, which were chosen from 32 for a low energy, a wide gap and few dangling bonds. First learned NEP potentials quenched them from the melt at about 4 K/ps and a chosen density, with springs against gas molecules, and the learned PET-MAD-S 1.6 annealed those. r²SCAN then aged each by keeping whichever of over 100 local disturbances lowered it, and r²SCAN+rVV10 relaxed it to zero stress. Plain r²SCAN then relaxed its atoms once more. Each site is a random Si atom of a cell. The film only relaxes about the defect, and isn't melted or annealed with it, so an impurity that was there during growth may be bonded otherwise. Our plane-wave PAW DFT code relaxed each charge at fixed volume and spin, first in r²SCAN (500 eV) from distorted starts and from the neighbouring charges' structures, and then in HSE06 (450 eV) from the best of those, at the k-point (¼, ¼, ¼), with Γ too for the band edges. Spin–orbit coupling and zero-point motion are left out. Charged cells have Kumagai and Oba's correction, and vertical levels that of Gake et al., both in our own code, with the film's dielectric constants from perturbation theory in r²SCAN, at Γ in one to three of its cells.", "known_error": "In our tests, mostly on vacancies, H and main-group guests in oxides and nitrides, a site's thermodynamic level in HSE06 moved by 0.05 eV in VASP at the same structures (root mean square), by 0.2 in a cell four times as large, and by 0.2 with 60% more starts, which moved a mean of six sites by 0.1. Most hardly moved, and a few by 1 eV or more. Those starts moved HSE06's vertical levels by 0.4 eV, and formation energies in both HSE06 and r²SCAN by 0.2, apart from two sites in Si₃N₄. Where we compared them, HSE06's gaps of such cells lay from about 1.5 eV under measured ones (SiO₂ and AlN) to about 1 over (Nb₂O₅), so whether a level near an edge is in a real film's gap isn't settled.", "check_against_measurements": "We found no measured level of an identified defect in an amorphous nitride. In HSE06, eleven vertical levels in amorphous oxides were 0.9 eV from measured absorption, photoemission and detrapping energies (root mean square), which misses our bar of 0.6, though an absorption also has the attraction that these leave out. The error in a change was 1.2 eV, against 2.1 for predicting none. HSE06's thermodynamic levels in two silicate glasses failed against redox potentials in melts: under 80% of pairs were in order, and changes were worse than predicting none. A melt compensates each charge and these cells don't, and the errors follow the defect's charge, by about 1 eV for each unit.", "warnings": ["Some of these results are doubtful; see the notes after them."], "definitions": "A level is the Fermi level at which two relaxed charges are equal in energy, whatever barrier lies between them. A vertical level keeps the atoms of its first charge, and has no attraction between electron and hole. Each method's edges are its own highest filled and lowest empty levels of the same cell with nothing added. They can be tail states, and they and the film's own traps can lie on the miscoordinated atoms that a fast quench leaves. U is the level at which a charge gains an electron less that at which it loses one. It is given only at sites where every carrier is on or beside the defect, and the spin on the Ni changes in both steps with no bond between anions made or broken, so its mean needn't be the difference of the mean levels. A carrier counts as spread if under about half of it lies in a sphere of 15 atoms' volume. So small a cell can't hold a shallow, hydrogen-like state. A state with no unpaired electron is spin-restricted. Each method has its own state of each charge, which is the lowest that it found, except that one with a spread carrier has to be 0.7 eV lower to count, and one with a carrier trapped elsewhere 0.5 eV. Charges that weren't tried can be lower, as the film itself can trap further carriers. A bond is any contact within 0.45 Å of the covalent radii's sum that no third atom bridges at over 80°. Formation energies have the Fermi level at the method's own valence edge, and exchange atoms with fcc Ni and Si. They leave out what the glass itself gained, where undoing the defect shows a gain. If the Ni held all the change, its formal valence would be the charge plus 4. An atom's spin or share is that in its Voronoi cell.", "charges_tried": ["+1", "0", "−1", "−2"], "charges_left_out_as_too_large_for_the_cell": ["−3"], "site": "1 of 6", "place_angstrom": [1.88, 7.21, 7.16], "bonds_of_the_Si_that_was_there_in_r2scan": "O at 1.58, O at 1.60, N at 1.72, N at 1.73 Å", "the_host_cells_atoms_by_number_of_bonds_in_r2scan": {"N": {"3": 20}, "O": {"2": 50}, "Si": {"4": 40}}, "structure_before_relaxing_made_from_the_r2scan_host": {"lattice_angstrom": [[11.574, -0.04, 0.203], [-0.044, 11.236, -0.075], [0.204, -0.074, 11.599]], "positions_angstrom": {"N1": [2.67, 6.9, 1.96], "N2": [1.54, 3.91, 9.04], "N3": [3.67, 4.65, 10.01], "N4": [10.98, 0.37, 2.3], "N5": [0.62, 5.3, 3.11], "N6": [0.27, 7.25, 7.81], "N7": [1.15, 5.14, 0.28], "N8": [6.5, 8.74, 4.16], "N9": [10.29, 5.96, 1.54], "N10": [2.75, 3.07, 4.61], "N11": [1.92, 1.65, 2.44], "N12": [7.87, 10.14, 11.27], "N13": [1.7, 2.28, 6.72], "N14": [1.36, 7.11, 5.52], "N15": [8.42, 1.54, 7.54], "N16": [3.26, 4.47, 2.18], "N17": [1.49, 9.8, 2.0], "N18": [11.43, 2.34, 4.51], "N19": [8.1, 7.32, 2.9], "N20": [2.43, 0.16, 0.03], "O21": [5.03, 6.6, 9.18], "O22": [5.14, 10.23, 11.0], "O23": [9.09, 9.21, 4.62], "O24": [10.49, 8.68, 2.41], "O25": [7.11, 7.86, 7.9], "O26": [2.79, 9.64, 9.6], "O27": [0.71, 4.52, 5.67], "O28": [4.56, 1.7, 6.12], "O29": [4.95, 10.43, 5.58], "O30": [8.1, 6.98, 5.73], "O31": [11.71, 1.29, 11.48], "O32": [6.52, 8.1, 10.41], "O33": [8.93, 1.25, 0.52], "O34": [4.67, 2.24, 2.72], "O35": [6.33, 2.94, 8.44], "O36": [5.36, 6.6, 2.75], "O37": [9.65, 4.29, 3.81], "O38": [0.66, 7.75, 0.39], "O39": [8.67, 1.97, 4.79], "O40": [6.57, 4.82, 10.17], "O41": [9.39, 6.57, 8.12], "O42": [7.19, 5.27, 7.56], "O43": [3.96, 11.08, 2.03], "O44": [6.07, 8.76, 1.37], "O45": [10.72, 8.95, 6.55], "O46": [6.19, 0.11, 3.42], "O47": [8.95, 7.99, 0.44], "O48": [11.11, 3.14, 2.02], "O49": [4.96, 9.07, 8.33], "O50": [9.83, 3.55, 6.44], "O51": [6.29, 0.99, 0.99], "O52": [2.81, 6.11, 7.8], "O53": [3.79, 3.86, 7.25], "O54": [8.78, 3.76, 8.95], "O55": [-0.03, 10.13, 4.14], "O56": [10.63, 6.48, 5.3], "O57": [3.46, 11.07, 7.55], "O58": [9.87, 8.58, 9.67], "O59": [10.29, 10.28, -0.01], "O60": [2.61, 8.63, 7.2], "O61": [1.62, 1.22, 9.22], "O62": [2.36, 2.65, 11.34], "O63": [7.38, 11.01, 5.55], "O64": [10.97, 2.32, 8.45], "O65": [6.02, 0.39, 7.92], "O66": [7.38, 1.24, 10.1], "O67": [10.99, 6.29, 10.4], "O68": [3.18, 8.76, 0.27], "O69": [9.99, 0.11, 6.04], "O70": [4.81, 6.0, 0.34], "Si71": [4.82, 0.29, 6.83], "Si72": [9.46, 7.47, 1.89], "Si73": [10.55, 7.19, 9.12], "Si74": [10.32, 9.93, 5.36], "Si75": [7.99, 6.66, 7.31], "Si76": [7.72, 0.6, 11.55], "Si77": [11.48, 6.28, 0.26], "Si78": [3.31, 2.71, 6.21], "Si79": [10.71, 4.64, 2.61], "Si80": [1.83, 5.39, 1.9], "Si81": [1.97, 8.3, 1.23], "Si82": [9.33, 9.21, 11.08], "Si83": [0.55, 5.83, 4.74], "Si84": [7.03, 1.47, 8.54], "Si85": [4.16, 6.0, 1.83], "Si86": [5.09, 5.49, 10.39], "Si87": [9.56, 2.81, 7.87], "Si88": [7.22, 4.23, 8.8], "Si89": [0.19, 1.89, 2.67], "Si90": [10.39, 0.54, 0.69], "Si91": [3.44, 9.58, 8.15], "Si92": [3.52, 10.02, 10.98], "Si93": [2.18, 4.1, 10.68], "Si94": [6.43, 7.84, 2.67], "Si95": [6.4, 9.29, 11.47], "Si96": [2.42, 0.09, 1.76], "Si97": [11.45, 9.98, 2.73], "Si98": [5.89, 7.92, 8.93], "Si99": [1.03, 2.44, 8.3], "Si100": [5.31, 0.81, 2.28], "Si101": [11.34, 7.48, 6.39], "Si102": [2.99, 4.64, 8.42], "Si103": [8.55, 0.85, 5.99], "Si104": [1.13, 3.0, 5.26], "Si105": [1.7, 1.26, 10.84], "Si106": [8.04, 8.01, 4.49], "Si107": [6.23, 10.35, 4.61], "Si108": [3.19, 2.88, 2.95], "Si109": [9.87, 3.07, 4.88], "Ni110": [1.88, 7.21, 7.16]}}, "gap_in_hse06_ev": 5.95, "gap_in_r2scan_ev": 4.99, "levels": [{"charges": "+1/0", "above_valence_edge_in_hse06_ev": 0.82, "below_conduction_edge_in_hse06_ev": 5.13, "above_valence_edge_in_r2scan_ev": 0.38, "notes_on_hse06": ["Here a carrier lies mainly on the film's atoms beyond the defect's first neighbours at charge +1 and 0, in a trap that the film has anyway or that the defect made."]}, {"charges": "0/−1", "above_valence_edge_in_hse06_ev": 1.92, "below_conduction_edge_in_hse06_ev": 4.03, "above_valence_edge_in_r2scan_ev": 1.29, "notes_on_hse06": ["Here a carrier lies mainly on the film's atoms beyond the defect's first neighbours at charge 0, in a trap that the film has anyway or that the defect made."]}, {"charges": "−1/−2", "above_valence_edge_in_hse06_ev": 2.63, "below_conduction_edge_in_hse06_ev": 3.32, "above_valence_edge_in_r2scan_ev": 2.33, "notes_on_hse06": ["Here the spin changes on the atoms beside the Ni, and hardly on the Ni itself."]}], "vertical_levels": [{"from_charge": "−1", "to_charge": "−2", "above_valence_edge_in_hse06_ev": 3.79, "below_conduction_edge_in_hse06_ev": 2.15}, {"from_charge": "−2", "to_charge": "−1", "above_valence_edge_in_hse06_ev": 1.79, "below_conduction_edge_in_hse06_ev": 4.16}], "states_in_hse06": [{"charge": "+1", "unpaired_electrons": 3, "carriers": "some trapped elsewhere in the film", "lowest_of_the_charges_tried_at_fermi_levels": "below 0.82 eV", "formation_energy_in_r2scan_ev": 5.83, "correction_included_in_hse06_ev": 0.4, "bonds_of_the_added_Ni": "O at 1.77, N at 1.89, O at 1.98, N at 2.03 Å", "atoms_with_most_spin": [{"atom": "Ni110", "spin": 1.89}, {"atom": "N8", "spin": -0.84, "from_the_added_atom_angstrom": 6.8, "bonds": "Si at 1.70, Si at 1.70 Å"}, {"atom": "N14", "spin": 0.72, "from_the_added_atom_angstrom": 2.0, "bonds": "Si at 1.71, Si at 1.71, Ni at 2.03 Å"}, {"atom": "N6", "spin": 0.71, "from_the_added_atom_angstrom": 1.9, "bonds": "Si at 1.72, Si at 1.74, Ni at 1.89 Å"}], "other_minima": [{"uncorrected_energy_over_this_in_hse06_ev": 0.0, "unpaired_electrons": 5}, {"uncorrected_energy_over_this_in_hse06_ev": 0.01, "unpaired_electrons": 1}, {"uncorrected_energy_over_this_in_hse06_ev": 0.14, "unpaired_electrons": 1}, {"uncorrected_energy_over_this_in_hse06_ev": 0.14, "unpaired_electrons": 3}], "unpaired_electrons_tried_in_either_method": [1, 3, 5], "starts": {"HSE06": 10, "r²SCAN": 32}, "largest_force_ev_per_angstrom": 0.025, "relaxed_positions_of_atoms_that_moved_over_0.15_angstrom": {"N6": [0.18, 7.24, 7.96], "N10": [2.72, 3.22, 4.62], "N13": [1.65, 2.47, 6.7], "N14": [1.07, 7.12, 5.6], "N19": [8.24, 7.38, 3.08], "O23": [9.39, 8.84, 5.25], "O25": [7.03, 7.75, 7.79], "O27": [0.51, 4.7, 5.63], "O30": [8.16, 6.56, 5.78], "O35": [6.29, 2.82, 8.54], "O41": [9.28, 6.45, 8.27], "O42": [7.09, 5.15, 7.67], "O44": [6.2, 8.53, 1.35], "O45": [11.47, 9.47, 6.83], "O49": [4.85, 8.93, 8.2], "O52": [2.8, 6.0, 7.67], "O53": [3.89, 3.76, 7.33], "O56": [10.4, 6.59, 4.54], "O60": [2.39, 8.74, 7.17], "O63": [7.48, 10.91, 5.47], "O66": [7.41, 1.08, 10.06], "Si73": [10.38, 7.17, 9.21], "Si74": [10.56, 9.9, 5.58], "Si75": [7.92, 6.48, 7.37], "Si83": [0.29, 6.01, 4.57], "Si88": [7.18, 4.12, 8.9], "Si94": [6.54, 7.76, 2.76], "Si101": [12.49, 8.26, 7.02], "Si104": [1.1, 3.14, 5.23], "Si106": [8.97, 7.38, 4.68], "Ni110": [1.12, 5.81, 7.16]}}, {"charge": "0", "unpaired_electrons": 4, "carriers": "some trapped elsewhere in the film", "lowest_of_the_charges_tried_at_fermi_levels": "above 0.82 eV and below 1.92 eV", "formation_energy_in_r2scan_ev": 6.21, "bonds_of_the_added_Ni": "O at 1.86, N at 1.86, O at 2.04, N at 2.13 Å", "atoms_with_most_spin": [{"atom": "Ni110", "spin": 1.76}, {"atom": "N8", "spin": 0.84, "from_the_added_atom_angstrom": 6.8, "bonds": "Si at 1.70, Si at 1.70 Å"}, {"atom": "N6", "spin": 0.71, "from_the_added_atom_angstrom": 1.9, "bonds": "Si at 1.72, Si at 1.75, Ni at 1.86 Å"}, {"atom": "N14", "spin": 0.2, "from_the_added_atom_angstrom": 2.1, "bonds": "Si at 1.64, Si at 1.66, Ni at 2.13 Å"}], "other_minima": [{"uncorrected_energy_over_this_in_hse06_ev": 0.0, "unpaired_electrons": 2}, {"uncorrected_energy_over_this_in_hse06_ev": 1.41, "unpaired_electrons": 0, "carriers": "on or beside the defect"}], "unpaired_electrons_tried_in_either_method": [0, 2, 4], "starts": {"HSE06": 5, "r²SCAN": 28}, "largest_force_ev_per_angstrom": 0.022, "relaxed_positions_of_atoms_that_moved_over_0.15_angstrom": {"N6": [0.21, 7.26, 7.99], "N13": [1.64, 2.47, 6.7], "N14": [1.11, 7.11, 5.51], "N19": [8.23, 7.37, 3.08], "O23": [9.4, 8.81, 5.23], "O25": [7.04, 7.74, 7.8], "O27": [0.46, 4.67, 5.61], "O30": [8.16, 6.55, 5.79], "O37": [9.6, 4.17, 3.73], "O40": [6.57, 4.68, 10.28], "O41": [9.31, 6.46, 8.26], "O42": [7.11, 5.15, 7.68], "O44": [6.18, 8.53, 1.35], "O45": [11.49, 9.42, 6.81], "O49": [4.84, 8.9, 8.21], "O56": [10.38, 6.53, 4.46], "O60": [2.37, 8.77, 7.15], "O63": [7.47, 10.88, 5.48], "O66": [7.39, 1.09, 10.07], "Si73": [10.4, 7.19, 9.21], "Si74": [10.58, 9.86, 5.58], "Si75": [7.94, 6.49, 7.37], "Si83": [0.31, 6.04, 4.58], "Si88": [7.18, 4.1, 8.91], "Si94": [6.53, 7.75, 2.76], "Si101": [12.52, 8.19, 6.93], "Si104": [1.08, 3.15, 5.23], "Si106": [8.99, 7.34, 4.67], "Ni110": [1.05, 5.8, 7.2]}}, {"charge": "−1", "unpaired_electrons": 3, "carriers": "on or beside the defect", "lowest_of_the_charges_tried_at_fermi_levels": "above 1.92 eV and below 2.63 eV", "formation_energy_in_r2scan_ev": 7.5, "correction_included_in_hse06_ev": 0.17, "bonds_of_the_added_Ni": "O at 1.88, N at 1.89, O at 2.03, N at 2.11 Å", "atoms_with_most_spin": [{"atom": "Ni110", "spin": 1.71}, {"atom": "N6", "spin": 0.8, "from_the_added_atom_angstrom": 1.9, "bonds": "Si at 1.72, Si at 1.76, Ni at 1.89 Å"}, {"atom": "N14", "spin": 0.2, "from_the_added_atom_angstrom": 2.1, "bonds": "Si at 1.64, Si at 1.66, Ni at 2.11 Å"}], "unpaired_electrons_tried_in_either_method": [1, 3], "starts": {"HSE06": 1, "r²SCAN": 25}, "largest_force_ev_per_angstrom": 0.033, "relaxed_positions_of_atoms_that_moved_over_0.15_angstrom": {"N6": [0.2, 7.29, 7.97], "N8": [6.3, 8.76, 4.12], "N13": [1.64, 2.49, 6.7], "N14": [1.13, 7.12, 5.5], "N19": [8.24, 7.29, 3.03], "O23": [9.37, 8.81, 5.19], "O25": [7.05, 7.75, 7.79], "O27": [0.46, 4.68, 5.58], "O30": [8.18, 6.54, 5.77], "O32": [6.52, 8.17, 10.27], "O36": [5.49, 6.48, 2.79], "O37": [9.62, 4.16, 3.72], "O40": [6.59, 4.7, 10.28], "O41": [9.32, 6.48, 8.25], "O42": [7.13, 5.16, 7.68], "O44": [6.18, 8.51, 1.34], "O45": [11.45, 9.41, 6.78], "O49": [4.83, 8.89, 8.18], "O52": [2.72, 6.21, 7.95], "O56": [10.37, 6.55, 4.45], "O60": [2.35, 8.85, 7.11], "Si73": [10.4, 7.2, 9.2], "Si74": [10.53, 9.86, 5.55], "Si75": [7.95, 6.5, 7.35], "Si83": [0.3, 6.05, 4.56], "Si88": [7.2, 4.12, 8.9], "Si94": [6.52, 7.81, 2.83], "Si101": [12.52, 8.21, 6.9], "Si102": [3.08, 4.77, 8.46], "Si104": [1.08, 3.15, 5.22], "Si106": [8.95, 7.35, 4.61], "Ni110": [1.06, 5.81, 7.16]}}, {"charge": "−2", "unpaired_electrons": 2, "carriers": "on or beside the defect", "lowest_of_the_charges_tried_at_fermi_levels": "above 2.63 eV", "formation_energy_in_r2scan_ev": 9.83, "correction_included_in_hse06_ev": 1.02, "bonds_of_the_added_Ni": "O at 1.90, N at 1.96, O at 2.11, N at 2.11 Å", "atoms_with_most_spin": [{"atom": "Ni110", "spin": 1.66}, {"atom": "N14", "spin": 0.12, "from_the_added_atom_angstrom": 2.1, "bonds": "Si at 1.62, Si at 1.68, Ni at 2.11 Å"}], "unpaired_electrons_tried_in_either_method": [0, 2], "starts": {"HSE06": 1, "r²SCAN": 20}, "largest_force_ev_per_angstrom": 0.027, "relaxed_positions_of_atoms_that_moved_over_0.15_angstrom": {"N6": [0.31, 7.45, 8.15], "N8": [6.28, 8.75, 4.11], "N13": [1.64, 2.46, 6.7], "N14": [1.04, 7.16, 5.56], "N19": [8.24, 7.3, 3.06], "O23": [9.43, 8.79, 5.22], "O27": [0.47, 4.66, 5.58], "O30": [8.19, 6.56, 5.8], "O36": [5.49, 6.47, 2.78], "O37": [9.61, 4.14, 3.72], "O40": [6.57, 4.7, 10.28], "O41": [9.34, 6.48, 8.28], "O42": [7.15, 5.18, 7.69], "O44": [6.18, 8.51, 1.34], "O45": [11.51, 9.51, 6.81], "O49": [4.84, 8.91, 8.19], "O56": [10.36, 6.5, 4.42], "O58": [9.71, 8.6, 9.73], "O60": [2.4, 8.86, 7.04], "O67": [10.87, 6.3, 10.5], "Si74": [10.59, 9.87, 5.57], "Si75": [8.0, 6.52, 7.39], "Si83": [0.31, 6.07, 4.6], "Si94": [6.52, 7.81, 2.83], "Si101": [12.49, 8.22, 7.02], "Si104": [1.08, 3.16, 5.22], "Si106": [8.97, 7.34, 4.63], "Ni110": [1.0, 5.87, 7.22]}}], "notes_on_the_results": {"warnings": ["HSE06 often shares a hole between two O in silica, as at five of our six sites of Al there, where spin resonance finds it on one."]}}